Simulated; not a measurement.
{"material": "amorphous Hf₀.₈Al₀.₂O₁.₉ on monolayer WSe₂", "family": "amorphous insulators on monolayer channels", "design": {"channel": "WSe2", "host": "Hf", "guest": "Al", "share": 0.2, "nitrogen": 0}, "what": "one periodic stack of amorphous Hf₀.₈Al₀.₂O₁.₉ and monolayer WSe₂, with two interfaces", "formula": "Al8Hf32W12H8O80Se24", "method": "A stack is periodic, with one perfect trigonal prismatic sheet of 12 formula units between the two faces of a film of the insulator. The film was melted and quenched alone by the learned potential PET-MAD, with every mass set to 25 u, and four hydrogens on each face, which extra anions balance (two H₂O in an oxide). Restraints kept it within 21 Å, the anions apart, and each hydrogen on an anion near its face. That potential, with D3's dispersion, laid the sheet on the film and set the stack's height. Then r²SCAN+rVV10 relaxed its atoms for up to about eight steps at Γ, and r²SCAN at one other k-point lined up the sheet and the film's middle by the potentials at their atoms. The insulator's edges are medians over 6 cells of the glass alone, which PET-MAD quenched and r²SCAN relaxed. They are from PBE0 with 1/ε∞ of exact exchange, in one snapshot of PET-MAD's zero-point and 300 K vibrations. The sheet is cut from the 2H crystal, as r²SCAN+rVV10 relaxes that. Its edges are the free sheet's in HSE06, each moved as spin–orbit coupling moves r²SCAN's. The code is our DFT code, but for the crystal, the spin–orbit shifts and the glass's ε∞, which are VASP's.", "check_against_measurements": {"summary": "This method failed its check, against 20 barriers for holes by photoemission on MoS₂ and WS₂ of one or more layers. A change of insulator was 1.31 eV off (root mean square), where 0.5 was allowed and predicting no change gives 1.28. The values were 1.0 eV off, and the worst, one each of TiO₂ and ZnO, 2.5 eV. Three changes of channel on silica were 0.95 eV off, against 0.57. Six conduction edges by internal photoemission were from 0.4 eV too low to 1.4 eV too high. These figures are from before hydrogen was tethered to the anions in the melt. The channel's gap, which the barrier for electrons subtracts, is unchecked, as are the density, the permittivity and the bonds.", "properties": {}}, "caveats": ["The barriers rest on the dipoles of the film's faces, which the potential and the assumed amount of hydrogen set, and the standard errors leave that out. The potential feels no long-range field, and nothing keeps a film unpolarised. So a stack's barriers are for the film's middle, between faces whose own can differ by 2 eV. An insulator that is grown on a sheet may meet it quite differently, and its screening of the sheet's gap isn't included.", "A stack has a gap if r²SCAN gives it over 0.3 eV at its one k-point. The others are averaged in, and the mean is unsound if they are the majority.", "By our own rule, a cell is partly crystallised if its cations' strongest Bragg peak is over half a perfect crystal's. Glassy ones have 0.15 to 0.4 of it, and some lie between.", "The hybrid's gaps of these glasses can miss those of real films by about 2 eV either way. Silica's is 9.9 eV against a measured 8.9 (Afanas'ev and Stesmans, 2000).", "The quick quench leaves defects in some films, such as molecules of water, or silicon with under four anions."], "this_stack": {"electron_barrier_ev": 1.738, "hole_barrier_ev": 2.889, "r2scan_gap_at_one_k_point_ev": 2.296}, "mean_of_all_stacks": {"electron_barrier_ev": 1.504, "hole_barrier_ev": 3.123, "percent_with_a_gap": 100.0}, "partly_crystallised": false, "strongest_bragg_peak_of_the_cations": 0.437, "closest_pair_across_without_hydrogen": {"atoms": "Se–O", "angstrom": 2.98}, "hydrogens_on_no_anion": 0, "oxygens_with_two_or_more_hydrogens": 0, "quench_ps": 13.8, "structure_from_learned_potential": {"lattice_angstrom": [[11.424, 0.0, 0.0], [-5.712, 9.894, 0.0], [0.0, 0.0, 24.381]], "sites_fractional": [["W", 0.1692, 0.6707, 0.0644], ["Se", 0.8354, 0.3368, 0.9957], ["Se", 0.8353, 0.3365, 0.1323], ["W", 0.3356, 0.0043, 0.0641], ["Se", 0.001, 0.6684, 0.9969], ["Se", 0.0017, 0.6707, 0.1321], ["W", 0.1689, 0.1703, 0.0638], ["Se", 0.8356, 0.8365, 0.9952], ["Se", 0.8349, 0.8372, 0.1302], ["W", 0.3362, 0.5039, 0.0639], ["Se", 0.0027, 0.1709, 0.9953], ["Se", 0.0009, 0.1688, 0.1313], ["W", 0.5028, 0.8374, 0.0638], ["Se", 0.1689, 0.5041, 0.996], ["Se", 0.1691, 0.5039, 0.1318], ["W", 0.5021, 0.3371, 0.064], ["Se", 0.1696, 0.0042, 0.9957], ["Se", 0.1685, 0.0036, 0.1322], ["W", 0.6676, 0.6692, 0.0633], ["Se", 0.3358, 0.337, 0.9957], ["Se", 0.3351, 0.3369, 0.1323], ["W", 0.8347, 0.004, 0.0629], ["Se", 0.5017, 0.6705, 0.9954], ["Se", 0.5026, 0.6708, 0.132], ["W", 0.6688, 0.1703, 0.0638], ["Se", 0.3353, 0.8372, 0.9963], ["Se", 0.3362, 0.8378, 0.1323], ["W", 0.8337, 0.5023, 0.0642], ["Se", 0.502, 0.1703, 0.9957], ["Se", 0.5025, 0.1705, 0.1322], ["W", 0.0029, 0.8377, 0.0636], ["Se", 0.6684, 0.5027, 0.9953], ["Se", 0.6681, 0.5039, 0.1323], ["W", 0.0017, 0.3366, 0.0639], ["Se", 0.6679, 0.0037, 0.995], ["Se", 0.6694, 0.0041, 0.1319], ["O", 0.0126, 0.3159, 0.2383], ["O", 0.2556, 0.859, 0.7807], ["O", 0.2341, 0.6569, 0.4208], ["O", 0.0157, 0.2786, 0.653], ["O", 0.047, 0.7189, 0.4681], ["O", 0.7717, 0.9788, 0.4835], ["O", 0.6566, 0.4994, 0.6076], ["O", 0.2345, 0.5588, 0.6722], ["O", 0.4778, 0.9401, 0.8636], ["Hf", 0.0838, 0.4686, 0.6136], ["Al", 0.1118, 0.5956, 0.3705], ["O", 0.5664, 0.1641, 0.3199], ["Hf", 0.85, 0.5907, 0.4371], ["O", 0.6872, 0.0764, 0.3954], ["Hf", 0.7195, 0.88, 0.5639], ["O", 0.7003, 0.2402, 0.6638], ["O", 0.1946, 0.3039, 0.745], ["O", 0.1163, 0.4608, 0.3384], ["Hf", 0.2947, 0.2446, 0.698], ["Al", 0.6538, 0.2803, 0.4946], ["O", 0.1521, 0.8428, 0.8874], ["Hf", 0.9312, 0.0746, 0.6478], ["O", 0.9367, 0.5391, 0.3759], ["O", 0.4433, 0.7833, 0.65], ["O", 0.8468, 0.2921, 0.3249], ["Hf", 0.0687, 0.8049, 0.8137], ["O", 0.8463, 0.2995, 0.7587], ["O", 0.1115, 0.8755, 0.57], ["Hf", 0.2121, 0.3801, 0.3889], ["Hf", 0.2422, 0.3313, 0.5181], ["O", 0.7456, 0.7542, 0.5113], ["O", 0.7226, 0.5179, 0.3284], ["Hf", 0.543, 0.5167, 0.3666], ["O", 0.6148, 0.6872, 0.5982], ["O", 0.4553, 0.0281, 0.6066], ["Al", 0.7112, 0.8594, 0.3114], ["Al", 0.8931, 0.9413, 0.7562], ["O", 0.9618, 0.4767, 0.675], ["Hf", 0.6165, 0.2107, 0.7382], ["O", 0.7208, 0.9467, 0.6541], ["O", 0.0448, 0.1769, 0.5277], ["O", 0.3575, 0.8467, 0.4936], ["O", 0.745, 0.3746, 0.435], ["Hf", 0.5733, 0.9807, 0.4655], ["O", 0.4007, 0.7562, 0.7608], ["O", 0.037, 0.7226, 0.728], ["Al", 0.8798, 0.1551, 0.5046], ["O", 0.2606, 0.2701, 0.4361], ["O", 0.3865, 0.4002, 0.651], ["O", 0.6636, 0.589, 0.4368], ["O", 0.9306, 0.4595, 0.5695], ["O", 0.6869, 0.364, 0.7957], ["Hf", 0.3936, 0.206, 0.4487], ["O", 0.4338, 0.9243, 0.389], ["Hf", 0.214, 0.6979, 0.7224], ["O", 0.5739, 0.9315, 0.5515], ["Hf", 0.9403, 0.6776, 0.3164], ["Hf", 0.0497, 0.9892, 0.3782], ["Hf", 0.2549, 0.8482, 0.4237], ["Hf", 0.6224, 0.5476, 0.5301], ["O", 0.7252, 0.1684, 0.5037], ["O", 0.5041, 0.1194, 0.4683], ["Hf", 0.3668, 0.6388, 0.4745], ["O", 0.9225, 0.6182, 0.8232], ["O", 0.4448, 0.2142, 0.7266], ["O", 0.9803, 0.9525, 0.4558], ["O", 0.8401, 0.9588, 0.3645], ["Hf", 0.3589, 0.8341, 0.5854], ["O", 0.7999, 0.8244, 0.2613], ["O", 0.5671, 0.6618, 0.7005], ["Al", 0.5625, 0.017, 0.34], ["O", 0.625, 0.9412, 0.297], ["O", 0.831, 0.1099, 0.58], ["O", 0.1377, 0.7575, 0.351], ["Hf", 0.7862, 0.432, 0.6269], ["Hf", 0.8806, 0.1612, 0.3704], ["O", 0.7537, 0.5125, 0.704], ["Hf", 0.0703, 0.0092, 0.5279], ["O", 0.5396, 0.3521, 0.4975], ["O", 0.9113, 0.6795, 0.6219], ["Al", 0.9868, 0.4124, 0.2853], ["O", 0.0335, 0.8948, 0.3015], ["O", 0.1943, 0.442, 0.4681], ["O", 0.2289, 0.0155, 0.4111], ["O", 0.8129, 0.5626, 0.517], ["O", 0.5564, 0.0159, 0.7529], ["Hf", 0.8931, 0.5032, 0.7585], ["O", 0.2255, 0.8215, 0.6574], ["O", 0.5102, 0.3246, 0.385], ["Hf", 0.7436, 0.8102, 0.4316], ["Hf", 0.0662, 0.8533, 0.6577], ["O", 0.2229, 0.4266, 0.5838], ["O", 0.0902, 0.5222, 0.7656], ["Al", 0.4208, 0.9016, 0.7978], ["O", 0.0018, 0.9288, 0.8001], ["O", 0.3989, 0.5403, 0.4048], ["O", 0.9759, 0.557, 0.2701], ["O", 0.6384, 0.7184, 0.3539], ["O", 0.2643, 0.156, 0.5229], ["O", 0.8801, 0.8438, 0.6947], ["O", 0.7196, 0.8728, 0.7778], ["O", 0.9192, 0.9404, 0.5872], ["O", 0.3909, 0.6782, 0.5565], ["O", 0.6687, 0.2938, 0.5679], ["O", 0.1652, 0.6576, 0.5742], ["O", 0.0751, 0.1745, 0.3572], ["Hf", 0.402, 0.5789, 0.6263], ["O", 0.3531, 0.4019, 0.3229], ["Hf", 0.6489, 0.1203, 0.5927], ["O", 0.4321, 0.5056, 0.5151], ["Hf", 0.6939, 0.3333, 0.3544], ["O", 0.1306, 0.0679, 0.663], ["Hf", 0.5722, 0.8383, 0.7126], ["Hf", 0.0306, 0.3266, 0.7333], ["O", 0.9487, 0.2407, 0.4395], ["O", 0.553, 0.7884, 0.4489], ["O", 0.9316, 0.1018, 0.7307], ["O", 0.8946, 0.7596, 0.3882], ["Hf", 0.7221, 0.6523, 0.6653], ["Hf", 0.0079, 0.6712, 0.5486], ["H", 0.7873, 0.8299, 0.2224], ["H", 0.1005, 0.3481, 0.2228], ["H", 0.3329, 0.3246, 0.3007], ["H", 0.9643, 0.8999, 0.2786], ["H", 0.1088, 0.7778, 0.9164], ["H", 0.4099, 0.9121, 0.8918], ["H", 0.6322, 0.4051, 0.8017], ["H", 0.7058, 0.9037, 0.8127]]}, "structure_after_r2scan": {"lattice_angstrom": [[11.424, 0.0, 0.0], [-5.712, 9.894, 0.0], [0.0, 0.0, 24.381]], "sites_fractional": [["W", 0.1498, 0.6716, 0.0679], ["Se", 0.816, 0.3377, 0.9995], ["Se", 0.8167, 0.3377, 0.1368], ["W", 0.3161, 0.005, 0.068], ["Se", 0.9819, 0.6699, 0.9997], ["Se", 0.9829, 0.6722, 0.1363], ["W", 0.1489, 0.1706, 0.0675], ["Se", 0.8159, 0.8374, 0.9989], ["Se", 0.8162, 0.8383, 0.1346], ["W", 0.3163, 0.5052, 0.0678], ["Se", 0.983, 0.1718, 0.9988], ["Se", 0.9816, 0.1695, 0.1355], ["W", 0.4838, 0.8383, 0.068], ["Se", 0.1495, 0.5049, 0.9993], ["Se", 0.1496, 0.5053, 0.1362], ["W", 0.4829, 0.3378, 0.0682], ["Se", 0.1504, 0.0054, 0.9989], ["Se", 0.1491, 0.0046, 0.1364], ["W", 0.6486, 0.6699, 0.0675], ["Se", 0.3165, 0.3381, 0.9995], ["Se", 0.3151, 0.3376, 0.1363], ["W", 0.8155, 0.0051, 0.0669], ["Se", 0.4827, 0.6714, 0.9992], ["Se", 0.4832, 0.6713, 0.1364], ["W", 0.6496, 0.1711, 0.0681], ["Se", 0.3173, 0.8386, 0.9998], ["Se", 0.3167, 0.8382, 0.1365], ["W", 0.8156, 0.5039, 0.0683], ["Se", 0.4829, 0.1714, 0.9995], ["Se", 0.4829, 0.1711, 0.1367], ["W", 0.984, 0.8386, 0.0672], ["Se", 0.6492, 0.5034, 0.9994], ["Se", 0.6494, 0.5045, 0.1368], ["W", 0.983, 0.3379, 0.0679], ["Se", 0.6488, 0.005, 0.9989], ["Se", 0.6502, 0.0048, 0.1365], ["O", 0.0167, 0.3132, 0.2413], ["O", 0.2593, 0.858, 0.78], ["O", 0.2367, 0.6544, 0.419], ["O", 0.0196, 0.2806, 0.6513], ["O", 0.0507, 0.7163, 0.4658], ["O", 0.7769, 0.9793, 0.4828], ["O", 0.6615, 0.5003, 0.6064], ["O", 0.2402, 0.5609, 0.6706], ["O", 0.4832, 0.9435, 0.8615], ["Hf", 0.0897, 0.4711, 0.6121], ["Al", 0.1111, 0.5957, 0.3698], ["O", 0.5717, 0.1582, 0.3196], ["Hf", 0.8535, 0.5908, 0.4349], ["O", 0.6949, 0.0694, 0.3939], ["Hf", 0.7238, 0.8806, 0.5627], ["O", 0.7037, 0.2408, 0.6617], ["O", 0.2008, 0.3041, 0.7412], ["O", 0.1152, 0.4598, 0.3385], ["Hf", 0.3015, 0.2441, 0.6954], ["Al", 0.658, 0.2804, 0.4925], ["O", 0.149, 0.8437, 0.8881], ["Hf", 0.9366, 0.0774, 0.6457], ["O", 0.9366, 0.5404, 0.3732], ["O", 0.4489, 0.7864, 0.6484], ["O", 0.8473, 0.2922, 0.3244], ["Hf", 0.0735, 0.8066, 0.8131], ["O", 0.8496, 0.2994, 0.7556], ["O", 0.1141, 0.8744, 0.568], ["Hf", 0.214, 0.3813, 0.3889], ["Hf", 0.2475, 0.3321, 0.5178], ["O", 0.7527, 0.7548, 0.5106], ["O", 0.7215, 0.5175, 0.3283], ["Hf", 0.5452, 0.5161, 0.3665], ["O", 0.6198, 0.6881, 0.5968], ["O", 0.4587, 0.0312, 0.6031], ["Al", 0.7262, 0.8519, 0.3106], ["Al", 0.8984, 0.9419, 0.7543], ["O", 0.9677, 0.4785, 0.6733], ["Hf", 0.6247, 0.2123, 0.7369], ["O", 0.7261, 0.9468, 0.6523], ["O", 0.049, 0.1776, 0.5267], ["O", 0.3628, 0.8454, 0.4911], ["O", 0.7481, 0.3737, 0.4329], ["Hf", 0.5786, 0.98, 0.4639], ["O", 0.4055, 0.7574, 0.7592], ["O", 0.0415, 0.7227, 0.7266], ["Al", 0.885, 0.1561, 0.5025], ["O", 0.2641, 0.2701, 0.4354], ["O", 0.3914, 0.3993, 0.6483], ["O", 0.6676, 0.5892, 0.4365], ["O", 0.9363, 0.4596, 0.5677], ["O", 0.6937, 0.3654, 0.7947], ["Hf", 0.3971, 0.2054, 0.4482], ["O", 0.4418, 0.9197, 0.3859], ["Hf", 0.2187, 0.6987, 0.7211], ["O", 0.5779, 0.9317, 0.5503], ["Hf", 0.9377, 0.6823, 0.313], ["Hf", 0.0576, 0.9924, 0.3783], ["Hf", 0.2624, 0.8481, 0.4199], ["Hf", 0.6276, 0.5481, 0.5289], ["O", 0.7297, 0.1686, 0.5017], ["O", 0.5091, 0.1189, 0.4658], ["Hf", 0.3695, 0.6399, 0.4737], ["O", 0.9293, 0.6194, 0.8219], ["O", 0.453, 0.2173, 0.7247], ["O", 0.985, 0.9529, 0.4555], ["O", 0.8516, 0.9583, 0.3629], ["Hf", 0.3638, 0.8356, 0.5837], ["O", 0.8076, 0.7817, 0.2694], ["O", 0.5694, 0.6613, 0.6985], ["Al", 0.5737, 0.012, 0.3374], ["O", 0.6487, 0.9436, 0.2951], ["O", 0.8344, 0.111, 0.5783], ["O", 0.1407, 0.7577, 0.3501], ["Hf", 0.7917, 0.4336, 0.6247], ["Hf", 0.8866, 0.1607, 0.3667], ["O", 0.7586, 0.5129, 0.7025], ["Hf", 0.0758, 0.0105, 0.5271], ["O", 0.544, 0.3522, 0.4958], ["O", 0.9157, 0.678, 0.6203], ["Al", 0.9867, 0.4139, 0.2849], ["O", 0.0597, 0.9058, 0.3021], ["O", 0.1973, 0.4417, 0.4685], ["O", 0.2348, 0.0148, 0.4123], ["O", 0.817, 0.561, 0.5154], ["O", 0.5604, 0.0162, 0.7503], ["Hf", 0.8984, 0.505, 0.7572], ["O", 0.2301, 0.8224, 0.656], ["O", 0.5111, 0.3227, 0.3836], ["Hf", 0.7486, 0.8114, 0.4314], ["Hf", 0.0694, 0.8515, 0.6561], ["O", 0.2269, 0.4267, 0.583], ["O", 0.0945, 0.5221, 0.764], ["Al", 0.4257, 0.9029, 0.7959], ["O", 0.007, 0.9301, 0.7986], ["O", 0.4021, 0.5394, 0.4057], ["O", 0.9728, 0.5571, 0.269], ["O", 0.6404, 0.7192, 0.3559], ["O", 0.2698, 0.158, 0.5227], ["O", 0.8841, 0.8426, 0.6933], ["O", 0.7251, 0.8733, 0.7755], ["O", 0.924, 0.942, 0.5855], ["O", 0.3945, 0.6783, 0.5557], ["O", 0.6749, 0.2964, 0.5656], ["O", 0.1701, 0.6599, 0.5727], ["O", 0.082, 0.1757, 0.3555], ["Hf", 0.4072, 0.5795, 0.6248], ["O", 0.3553, 0.4039, 0.3226], ["Hf", 0.653, 0.1223, 0.5908], ["O", 0.4367, 0.5059, 0.5155], ["Hf", 0.6938, 0.3317, 0.3528], ["O", 0.1348, 0.0676, 0.6608], ["Hf", 0.5768, 0.8397, 0.7108], ["Hf", 0.036, 0.3274, 0.7315], ["O", 0.9534, 0.2379, 0.4365], ["O", 0.5584, 0.7871, 0.4501], ["O", 0.9372, 0.1022, 0.7287], ["O", 0.9008, 0.7617, 0.3862], ["Hf", 0.7253, 0.6515, 0.6643], ["Hf", 0.0125, 0.6711, 0.5461], ["H", 0.8047, 0.7841, 0.2297], ["H", 0.109, 0.3395, 0.2335], ["H", 0.3351, 0.3254, 0.3011], ["H", 0.0277, 0.9371, 0.2718], ["H", 0.116, 0.7746, 0.9157], ["H", 0.4168, 0.9182, 0.8901], ["H", 0.639, 0.4052, 0.8036], ["H", 0.7071, 0.8891, 0.8125]]}, "definitions": "The barrier for holes is the channel's valence edge less the insulator's, and that for electrons is the insulator's conduction edge less the channel's. By our own rule, the glass's valence edge passes over one filled level for every 20 anions, which in oxides usually puts it 0.2 to 0.7 eV under the highest, and with nitrogen can put it further. Its conduction edge passes over up to as many empty levels that are spread over fewer than ten atoms.", "run_times": ["r²SCAN and HSE06 on the channel in our DFT code, 2 runs (3 to 12 atoms): 24 to 45 s each on 16 vCPUs (AMD EPYC, Intel Xeon).", "melt, quench and vibrations of the glass with PET-MAD, 6 runs (116 atoms): 1,861 to 2,797 s each on 4 vCPUs (AMD EPYC).", "r²SCAN relaxation of the glass in our DFT code, 6 runs (116 atoms): 190 to 754 s each on 16 vCPUs (AMD EPYC, Intel Xeon).", "levels of the glass in our DFT code, once with HSE06 and twice with dielectric-dependent PBE0, 6 runs (116 atoms): 586 to 992 s each on 16 vCPUs (AMD EPYC, Intel Xeon).", "melt and quench of the film with PET-MAD, 16 runs (128 atoms): 2,129 to 2,770 s each on 4 vCPUs (AMD EPYC).", "relaxation of the sheet on the film with PET-MAD and D3, 16 runs (164 atoms): 267 to 908 s each on 4 vCPUs (AMD EPYC, Intel Xeon).", "r²SCAN+rVV10 relaxation of the stack in our DFT code, 16 runs (164 atoms): 98 to 241 s each on 16 vCPUs (AMD EPYC, Intel Xeon)."]}